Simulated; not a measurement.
{"formula": "NaBa3Ru2O9", "space_group": "P6_3/mmc", "property": "optical response and colour of a metal", "method": {"name": "r²SCAN", "program": "dft", "known_error": "In our tests on 21 metals, its reflectance near 633 nm missed the measured one by 4 percentage points in the median, but by 19 to 28 in copper, TiN and AuAl₂, and in an earlier test by 38 in VN."}, "notes": ["The spectrum is that of independent particles, without local fields or spin–orbit coupling. The free electrons' damping isn't calculated, but taken as 0.1 eV. The transitions between bands are smeared by 0.1 eV, and their lifetimes, which would smooth peaks and dips, are left out.", "A reflectance is a flat surface's at normal incidence, and the colour is that of its mirror reflection in daylight. They and ε are means over polarisations. The film is free-standing and has that mean ε, and the sunlight is AM1.5G. The sphere is far smaller than the wavelength, and a value for a range is a mean over photon energy.", "These are the figures of the magnetic order that is given, and can change much with that order. The plasma energy and colour can be far off if the moments are false.", "The lowest plasmon is taken as the first energy at which ε₁ rises through zero with an ε₂ under 2, or under 5 if that zero is sharp. The strongest peak of energy loss can lie far higher.", "The remaining notes are on the crystal's structure and ground state.", "Without a U, r²SCAN can turn an insulating oxide or halide with moments into a metal.", "r²SCAN can give a metal moments that are too large, or that the real one lacks, and can choose the wrong order."], "caution": "The crystal's structure or ground state is in some doubt; see the notes after the results.", "structure": {"cell": {"a": 5.865, "c": 14.484}, "sites": [["Na", "2a", 0, 0, 0], ["Ba", "2b", 0, 0, 0.25], ["Ba", "4f", "1/3", "2/3", 0.0913], ["Ru", "4f", "1/3", "2/3", 0.6549], ["O", "6h", 0.5174, 0.0348, 0.25], ["O", "12k", 0.1774, 0.3548, 0.5899]], "relaxed_in": "r²SCAN", "starting_structure": "a measured one from the Crystallography Open Database"}, "values": {"unscreened_plasma_energy_of_free_electrons_eV": 0.43, "least_unscreened_plasma_energy_over_polarisations_eV": 0.03, "polarisation_of_plasmon_and_onset": "across c", "lowest_plasmon_eV": 0.61, "interband_onset_eV": null, "width_of_clear_window_above_plasmon_eV": 0.8, "reflectance_percent": {"450 nm": 24, "550 nm": 22, "633 nm": 16, "650 nm": 16}, "permittivity_at_633_nm": {"ε1": 5.2, "ε2": 1.1}, "interband_ε2": {"0.5 eV": 11, "0.75 eV": 0.45, "1 eV": 0.11, "1.25 eV": 1.1, "1.5 eV": 2.2, "2 eV": 0.97, "3 eV": 4.0, "5 eV": 1.1}, "colour_CIELAB": {"L*": 53, "a*": -9, "b*": -5, "C*": 10}, "sunlight_absorbed_by_an_opaque_piece_percent": 79, "daylight_through_a_10_nm_film_percent": 78, "width_of_hyperbolic_range_eV": 0.17, "absorption_of_a_small_sphere_in_water_um2_per_um3": {"400 to 700 nm": 8.2, "700 to 1350 nm": 2.6}, "mean_interband_ε2_from_800_to_2500_nm": 2.4}, "ground_state": {"method": "r²SCAN", "program": "dft", "energy_above_hull_meV_per_atom": 0, "magnetic_order": "antiferromagnetic"}, "notes_on_the_results": {"notes": ["The free electrons' plasma energy is 0.43 eV (0.5 across c and 0.0 along c). The plasmon is given for light polarised across c, where the crystal conducts best. With the transitions between bands, the lowest plasmon lies at 0.61 eV, where that polarisation's ε₁ rises through zero and ε₂, with the free electrons' part, is 0.34. By axis, the lowest plasmons are: 0.61 eV across c and 0.84 eV along c.", "Up to 8 eV, the mean ε₂ of the transitions between bands has 5 peaks, of which the lowest in energy and the most prominent are 2.5 at 1.6 eV, 5.1 at 2.7 eV, 6.8 at 5.9 eV and 6.5 at 7.6 eV. For light polarised across c, the ε₂ of the transitions between bands is already over 1 at 0.3 eV, the lowest energy that is looked at, so no onset is given. But it falls under 1 higher up. Counting only energies below 5 eV, it stays there longest from 0.53 eV, and that stretch ends at 1.41 eV. It stays under 1 from the plasmon up to 1.41 eV, which is a clear window of 0.80 eV.", "At 633 nm, depending on the polarisation, it reflects 18% across c and 13% along c, a contrast of 6 points by the unrounded values.", "Between 0.5 and 5 eV, a small sphere of it in water absorbs with its most prominent peak at 0.77 eV, where its cross-section for each volume is 38 μm² per μm³ and ε is −3.7 + 0.67i for the polarisation that absorbs most. The sphere's plasmon needs ε₁ near −3.5 and a small ε₂.", "From 0.66 eV to 0.83 eV the crystal is hyperbolic: ε₁ is negative for one polarisation and positive for another, and in both larger in size than ε₂. The loss matters least at 0.80 eV, where ε is 3.1 + 0.06i across c and −1.7 + 0.21i along c. Its lower end is set by the negative ε₁, and just beyond it ε is −14 + 16i along c. Its upper end is set by the negative ε₁, and just beyond it ε is 0.15 + 0.05i along c.", "The remaining notes are on the crystal's structure and ground state.", "The Ru ions lie on a symmetry axis and, by a rough count from the net moment, may have their d level partly filled. Uniform strains that split it led to no clearly lower state, but no run started from a Jahn–Teller distortion that alternates from ion to ion. So r²SCAN could have missed a gap that needs such a distortion, or an order of the orbitals or charges.", "The ground state's Fermi level lies about 0.1 eV below a gap of about 0.9 eV, with 2 holes between them for every 30 atoms.", "The ground state leaves out spin–orbit coupling, which is strong on Ru, and can change or remove the moments, and with them the order and any gap."]}, "run_times": {"this_property": ["r²SCAN single point with independent-particle optics (30 atoms, 400 k-points, 307 bands, k·p interpolation between the k-points, spin-polarised): 5.0 min on 16 vCPUs (AMD EPYC)."]}}